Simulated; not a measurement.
{"formula": "Na3CoIn3O8", "space_group": "R-3m", "property": "band gap", "method": {"name": "HSE06, without phonons or spin–orbit coupling", "program": "dft", "known_error": "In our tests on 44 magnetic insulators of 3d metals, HSE06 missed the measured gap, mostly an edge of absorption, by 0.7 eV on average, and was usually too wide."}, "notes": ["The least direct gap is taken within one spin.", "Excitations within a partly filled d shell can absorb light far below this gap.", "HSE06 with spin–orbit coupling isn't set up here for magnets.", "Spin–orbit coupling, which is left out, may change this gap.", "Coordinates of k are in the reciprocal axes of the conventional cell.", "The remaining notes are on the crystal's structure and ground state.", "r²SCAN+U can choose the wrong magnetic order, or give one to a crystal that really has none."], "caution": "The crystal's structure or ground state is in some doubt; see the notes after the results.", "structure": {"cell": {"a": 6.316, "c": 16.278}, "sites": [["Na", "9d", 0.5, 0, 0.5], ["Co", "3a", 0, 0, 0], ["In", "9e", 0.5, 0, 0], ["O", "6c", 0, 0, 0.262], ["O", "18h", 0.1481, 0.8519, 0.0646]], "relaxed_in": "r²SCAN+U (U = 2.3 eV on Co)", "starting_structure": "a calculated one from the Alexandria database"}, "values": {"band_gap_eV": 2.72, "gap_type": "between opposite spins", "valence_top_at": "zone-boundary point k = (0, 0, 1.5)", "conduction_bottom_at": "zone-boundary point k = (0, 0.5, 1)", "least_direct_gap_eV": 2.9, "least_direct_gap_at": "zone-boundary point k = (0, 0.5, 1)", "band_gap_with_spin_orbit_eV": null, "sizes_of_the_largest_moments_within_atomic_spheres_μB": {"Co": 1.15}}, "ground_state": {"method": "r²SCAN+U", "program": "dft", "energy_above_hull_meV_per_atom": 51, "band_gap_eV": 1.55, "magnetic_order": "ferromagnetic", "kind_of_order_is_decided_in_this_method": false}, "notes_on_the_results": {"notes": ["The valence top is in the minority spin, and the conduction bottom in the other.", "The remaining notes are on the crystal's structure and ground state.", "The magnetic order is undecided, since the lowest states are too close to rank with confidence.", "The gap depends on the order: in r²SCAN+U and on the same k-points, another state, with opposed spins and no net moment, has a gap that is 0.17 eV wider."]}, "run_times": {"this_property": ["HSE06 single point with band energies (15 atoms, 50 k-points, bands at 4 k-points, spin-polarised): 37 s on 16 vCPUs (Intel Xeon)."]}}